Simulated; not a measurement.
{"formula": "CsSbSe2", "space_group": "P2_1/c", "property": "an insulator's quasiparticle gap, as photoemission measures it", "method": {"name": "G₀W₀, starting from the crystal as relaxed in r²SCAN+rVV10", "program": "dft", "settings": {"start": "r²SCAN"}, "as_run": ["G₀W₀ from r²SCAN, by the DFT code, on the structure that r²SCAN+rVV10 relaxed in the DFT code, with the screening's full dependence on frequency and without spin–orbit coupling or phonons."], "by_quantity": ["band gap, least direct gap: G₀W₀ from r²SCAN"], "in_general": "One step of many-body perturbation theory corrects a starting functional's band edges for screened exchange and correlation. Excitons, phonons and spin–orbit coupling, which usually lower absorption edges, are left out. Started from r²SCAN it averaged 0.1 eV above 24 simple solids' measured gaps, and started from HSE06 0.3, scattering by 0.2. From r²SCAN, shallow filled d levels left gaps too narrow, by 1.4 eV in CuCl and 0.5 in ZnO, probably partly because our basis is incomplete. The DFT code calculates the quasiparticle levels. Our own scripts extrapolate them in plane waves and k-points, interpolate the corrections onto the crystal's denser bands, and for heavy atoms may estimate spin–orbit coupling from its effect in r²SCAN."}, "notes": ["G₀W₀ from r²SCAN, by the DFT code, on the structure that r²SCAN+rVV10 relaxed in the DFT code, with the screening's full dependence on frequency and without spin–orbit coupling or phonons."], "caution": "Some of these results are doubtful; see the notes after them.", "structure": {"cell": {"a": 7.569, "b": 10.193, "c": 7.477, "beta": 102.74}, "sites": [["Cs", "4e", 0.1655, 0.5614, 0.2881], ["Sb", "4e", 0.4096, 0.1692, 0.369], ["Se", "4e", 0.1725, 0.2477, 0.5453], ["Se", "4e", 0.3233, 0.5699, 0.7964]], "relaxed_in": "r²SCAN+rVV10", "starting_structure": "a measured one from the Crystallography Open Database"}, "values": {"band_gap_by_G₀W₀_from_r²SCAN_in_eV": 2.36, "least_direct_gap_by_G₀W₀_from_r²SCAN_in_eV": 2.6, "excess_of_the_least_direct_gap_over_the_band_gap_by_G₀W₀_from_r²SCAN_in_eV": 0.24}, "notes_on_the_results": {"notes": ["Band gap by G₀W₀: 2.36 eV, indirect, from a point near k = (0.01, 0, 0.37) to the zone-boundary point k = (0.5, 0, 0). The least direct gap is 2.60 eV, at the zone-boundary point k = (0.5, 0, 0). Here k is in the reciprocal axes of the conventional cell.", "In r²SCAN without rVV10, G₀W₀'s two edge states lie 1.56 eV apart. With bare exact exchange in place of r²SCAN's exchange and correlation they would lie 7.0 eV apart, so screening takes back 4.7 eV. The quasiparticles' weights Z are 0.75 at the top and 0.78 at the bottom.", "Convergence: 8 k-points, with the screening and the empty bands cut off at 100 eV, give an unconverged 2.27 eV. Extrapolating the mesh, from 4 and 8 points, changes that by +0.02 eV. Extrapolating the basis, by runs with harder PAW files and cutoffs of up to 260 eV on a coarser mesh, and by a remainder that is fitted to higher cutoffs in small cells, changes it by +0.07 eV. An edge lies between the mesh's points, where the correction is interpolated. The numerical error is about ±0.06 eV, mostly from the basis.", "Spin–orbit coupling narrows r²SCAN's gap by 0.02 eV, and with its effect on each edge G₀W₀ would give about 2.33 eV."], "on_the_method": {"caveats": ["An edge lies between the mesh's points, where the correction is interpolated. The numerical error is about ±0.06 eV, mostly from the basis."], "uncertainty_of_the_calculation": {"band gap": "0.06 eV"}}}, "run_times": {"this_calculation": ["G₀W₀@r²SCAN quasiparticle energies with their ground state, 3 runs (16 atoms): from 48 s (2 k-points, 1,390 bands, 100 eV screening cutoff) to 2.2 min (2 k-points, 1,499 bands, 105 eV screening cutoff) on 4 vCPUs (AMD EPYC), summing to 4.5 min.", "G₀W₀@r²SCAN quasiparticle energies with their ground state, 2 runs (16 atoms): 72 s (8 k-points, 1,390 bands, 100 eV screening cutoff) and 1.9 min (2 k-points, 2,832 bands, 165 eV screening cutoff) on 16 vCPUs.", "G₀W₀@r²SCAN quasiparticle energies with their ground state (16 atoms, 2 k-points, 5,481 bands, 260 eV screening cutoff): 3.9 min on 60 vCPUs (AMD EPYC).", "r²SCAN+rVV10 single point with band energies, 2 runs (16 atoms, 16 k-points, bands at 2 k-points): 9 s each on 4 vCPUs (AMD EPYC).", "r²SCAN single point (16 atoms, 16 k-points): 9 s on 4 vCPUs (AMD EPYC).", "r²SCAN single point (16 atoms, 72 k-points): 17 s on 16 vCPUs (Intel Xeon).", "r²SCAN single point with band energies, 2 runs (16 atoms, 16 k-points): 11 s (bands at 28 k-points) and 14 s (bands at 71 k-points) on 16 vCPUs (AMD EPYC).", "r²SCAN single point with band energies (16 atoms, 16 k-points, bands at 1 k-point): 9 s on 4 vCPUs (AMD EPYC).", "r²SCAN+SOC single point with band energies (16 atoms, 16 k-points, with a search for the band edges over many further k-points): 23 s on 16 vCPUs (AMD EPYC).", "Together these used 5.4 vCPU-hours."]}}